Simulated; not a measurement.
{"formula": "CuAlSnSe4", "space_group": "I-4", "property": "point defect", "of": {"defect": "Pr on Cu's site"}, "method": {"name": "HSE06 supercell at one k-point, with the atoms held where r²SCAN+rVV10 left them after a search in PBEsol, and corrected for its size, with the 4f electrons of Pr held in the core, as many as Pr³⁺ has", "program": "VASP 6.6.1, with our DFT code for the band gap and the permittivities, and pydefect 0.10.1 for the correction", "known_error": "This sort of defect wasn't checked systematically, but donors' levels deeper than 0.1 eV were 0.3 eV from measured ones on average, and anion vacancies' 0.5 eV; any level at which the 4f shell of Pr gains or loses an electron is missing, and so is any charge that needs one."}, "notes": ["Charges from +2 to 0 were calculated, in a supercell of 56 atoms whose images lie 11.1 Å apart. There, at one mean-value k-point, away from Γ, VASP relaxed twelve defect structures with PBEsol, and then, with r²SCAN+rVV10, the best at each charge that the defect held. A relaxation stops, often at its first step in the second functional, once it is predicted to gain under 4 meV more in the first or 8 meV in the second, and that gain is counted. One that runs out of steps may have up to 50 meV left. The size correction (after Kumagai and Oba) uses a static permittivity of 10.0 to 11.6 by axis.", "Only the nearest neighbours are listed, so longer bonds may be left out.", "The remaining notes are on the crystal's structure and ground state.", "r²SCAN+rVV10 puts Cu's and Ag's filled d levels too high, so such a compound's gap is typically 0.6 to 1.1 eV too narrow, and can close."], "caution": "Some of these results are doubtful; see the notes after them.", "structure": {"cell": {"a": 5.561, "c": 11.12}, "sites": [["Cu", "2a", 0, 0, 0], ["Al", "2b", 0, 0, 0.5], ["Sn", "2c", 0, 0.5, 0.25], ["Se", "8g", 0.2257, 0.2719, 0.6244]], "relaxed_in": "r²SCAN+rVV10", "starting_structure": "a calculated one from the Materials Project"}, "values": {"host_band_gap_eV": 1.59, "stable_charges": [2, 0], "further_charges_may_be_stable": true, "transition_levels": [{"charges": "+2/0", "above_valence_band_eV": 0.92, "below_conduction_band_eV": 0.66}]}, "ground_state": {"method": "r²SCAN+rVV10", "program": "our DFT code", "energy_above_hull_meV_per_atom": 11, "magnetic_order": "none"}, "notes_on_the_results": {"notes": ["VASP then ran HSE06 on three of the defect's structures and on the perfect cell, with the atoms held. Those are the states that were stable in r²SCAN or might become so, and the hybrid hasn't tested any other charge. The valence-band top is the perfect cell's highest level, moved by r²SCAN's step from its k-point to the true top, and the gap of 1.6 eV is HSE06's by our DFT code. These values leave out spin–orbit coupling, which narrows the ground state's gap by 0.04 eV.", "As the Fermi level rises through the gap, the defect's charge goes from +2 to 0. (+2/0) lies 0.92 eV above the valence-band top and 0.66 eV below the conduction-band bottom. It takes more than one electron at once, but there the charge +1 lies 0.09 eV higher, so near that a negative U isn't shown. No negative state was found to be stable in the gap.", "Counting from the valence-band top, the study from r²SCAN+rVV10's energies, in the same gap, has (+2/0) at 0.87 eV.", "At a charge of +2, it has 4 Se at 2.74 to 3.15 Å, where Cu had 4 Se at 2.42 Å, and lies 1.2 Å off the site, and one Se atom has moved 0.7 Å away from the defect's site. At a charge of 0, it has 5 Se at 2.76 to 3.26 Å, where Cu had 4 Se at 2.42 Å (of which 1 Se is now 3.43 Å away), and lies 1.5 Å off the site, and one Sn atom has moved 0.9 Å away from the defect's site, and two Se have formed a bond of 2.85 Å.", "The 4f electrons of Pr are held in the core, so any band edge, level or trapping that they would bring is left out. No run was made at a negative charge, since the search stops where PBEsol shows no level of the defect's own for more electrons, so such a state isn't ruled out."]}, "run_times": {"this_property": ["Our DFT code, r²SCAN single point, 2 runs (7 atoms): 9 s (4×4×4 k-mesh) and 14 s (245 k-points) on 4 vCPUs (AMD EPYC).", "Our DFT code, r²SCAN single point with band energies, 2 runs (7 atoms, 128 k-points): 9 s (bands at 3 k-points) and 23 s (bands at 126 k-points) on 4 vCPUs (AMD EPYC).", "Our DFT code, HSE06 single point with band energies (7 atoms, 5×5×5 k-mesh, bands at 2 k-points): 74 s on 16 vCPUs (Intel Xeon).", "Our DFT code, r²SCAN single point with band energies (7 atoms, 128 k-points, bands at 4 k-points): 13 s on 4 vCPUs (Intel Xeon).", "Our DFT code, r²SCAN DFPT Γ-point phonons, permittivity and Born charges with their ground state (7 atoms, 128 k-points, 432-point k-mesh for the density and further k-points of its own for the field's response): 2.2 min on 16 vCPUs (Intel Xeon).", "pydefect, finite-size charge corrections, 11 runs: 1 to 3 s each on 4 vCPUs (AMD EPYC), summing to 22 s.", "Its runs, timed or not, include those on the perfect crystal, and the semilocal search for the defect's structures."]}}